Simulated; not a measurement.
{"material": "amorphous Co₃₁Ni₂₆Fe₂₃B₂₀", "nominal_atomic_percent": {"B": 20.0, "Co": 31.0, "Fe": 23.0, "Ni": 26.0}, "how_its_cells_were_made": "The learned potential PET-OMat-S 1.0 cooled 4 melts of about 100 atoms (starting temperature 2700 to 3000 K) at 74 to 82 K/ps, with its pressure corrected to DFT's, to 45% of their starting temperature, and then to 300 K in a few ps. VASP, in r²SCAN at one k-point, with collinear spin from a ferromagnetic start, then relaxed each glass's atoms and volume at 0 K. So fast a quench leaves more disorder than a real glass has, and the composition may really crystallise or unmix.", "cell": "Number 1 of 4. One cell's values scatter about the glass's.", "atoms_in_the_cell": {"B": 20, "Co": 30, "Fe": 23, "Ni": 26}, "structure": {"method": "A learned potential's quench, relaxed in r²SCAN by VASP.", "cubic_cell_side_angstrom": 9.973, "positions_angstrom": {"B": [[6.16, 1.2, 3.85], [2.25, 2.85, 4.94], [7.59, 1.49, 0.12], [3.33, 2.99, 0.88], [9.39, 5.71, 4.82], [3.37, 7.41, 1.44], [4.24, 4.56, 6.58], [2.69, 8.94, 6.6], [7.29, 6.92, 6.9], [1.78, 3.52, 1.51], [6.09, 5.35, 9.3], [5.98, 2.09, 0.85], [7.3, 8.28, 2.14], [4.64, 2.52, 9.76], [1.45, 5.52, 6.64], [5.19, 4.34, 3.26], [0.83, 1.31, 9.58], [4.79, 0.26, 3.0], [1.21, 9.72, 2.55], [0.3, 1.09, 3.07]], "Co": [[3.57, 7.55, 7.97], [1.38, 7.35, 7.4], [8.52, 7.99, 5.68], [2.42, 5.41, 8.49], [4.41, 9.69, 7.53], [2.7, 4.94, 5.09], [1.79, 9.63, 8.39], [7.53, 3.01, 1.78], [1.5, 3.36, 9.54], [2.55, 3.41, 7.05], [7.56, 1.83, 7.81], [7.6, 9.03, 0.15], [3.02, 9.2, 2.21], [9.41, 1.68, 1.27], [0.28, 4.11, 7.66], [5.12, 2.42, 2.73], [9.08, 0.51, 8.89], [5.48, 6.04, 7.47], [0.91, 5.4, 3.26], [8.62, 0.52, 6.11], [0.6, 1.54, 5.09], [9.37, 6.15, 6.88], [4.28, 2.96, 5.14], [0.93, 7.04, 5.08], [7.72, 6.79, 8.8], [6.49, 3.2, 9.25], [8.4, 1.61, 3.75], [4.68, 6.13, 2.42], [6.49, 7.18, 3.68], [5.82, 0.62, 9.31]], "Fe": [[5.72, 8.09, 8.94], [9.05, 7.14, 0.96], [9.5, 8.23, 8.46], [4.78, 2.03, 7.45], [3.48, 7.12, 5.72], [3.16, 3.96, 2.99], [2.93, 1.32, 3.63], [9.83, 9.32, 4.23], [6.82, 0.58, 1.96], [0.86, 2.99, 3.21], [0.56, 4.08, 5.39], [2.23, 9.07, 4.51], [8.78, 7.11, 3.39], [7.18, 9.37, 4.21], [6.71, 3.31, 4.31], [1.8, 7.48, 9.84], [9.04, 3.03, 9.34], [2.96, 1.55, 8.96], [2.27, 5.52, 1.16], [5.27, 4.25, 1.09], [4.62, 0.19, 5.21], [8.97, 9.46, 2.15], [0.6, 1.8, 7.48]], "Ni": [[8.82, 4.15, 3.66], [6.96, 5.15, 2.71], [6.54, 6.78, 0.96], [6.16, 3.77, 6.63], [8.54, 2.98, 5.96], [1.85, 1.47, 1.39], [7.85, 4.95, 0.36], [5.33, 8.67, 1.61], [2.76, 6.82, 3.42], [7.87, 4.65, 7.89], [0.7, 9.45, 0.54], [6.48, 1.42, 5.78], [3.68, 9.01, 9.87], [7.29, 9.16, 7.57], [5.13, 5.42, 4.92], [4.31, 6.35, 9.92], [7.5, 5.6, 5.36], [2.66, 1.04, 6.28], [4.38, 4.18, 8.61], [9.88, 4.33, 1.37], [0.1, 5.82, 9.26], [0.97, 7.73, 2.32], [0.64, 9.36, 6.41], [4.23, 1.0, 1.13], [4.53, 8.32, 3.87], [5.82, 7.95, 5.96]]}}, "density": {"method": "The volume that VASP's r²SCAN gave after the learned potential's quench.", "known_error": "Against 31 measured amorphous metals it was 3% high on average, and its root-mean-square error in a change was 9%.", "g_per_cm3": 8.03}}